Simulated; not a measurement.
{"property": "core-level binding energies and their shifts (XPS)", "surface": "Mo(110), with half a layer of O in threefold hollows (2×1)", "species": "HfCp2Me2 (bis(cyclopentadienyl)dimethylhafnium), after a reaction on the surface. It is split into C11H13Hf (bonded to the surface's O) and CH3 (bonded to the surface's Mo). Within the adsorbate 1 Hf–C bond opened.", "structure_from": "r²SCAN+rVV10 in our DFT code relaxed it, after a search with a learned potential. That search was for the whole adsorbate and met this product on the way, so other products may lie lower, and the barrier to it wasn't calculated. In that functional it lies at -2.30 eV from the clean slab and the free adsorbate.", "series": ["Core levels of the products of the adsorption of compounds of Hf on Mo(110), with half a layer of O in threefold hollows (2×1), changing the ligands", "Core levels of the products of the adsorption of HfCp2Me2 on metals with adsorbed O, changing the metal, with its usual cover of O", "Core levels of the products of the adsorption of HfCp2Me2 on the metals, nitrides and oxides that meet in selective deposition, changing the surface"], "slab": "The slab was cut from the bulk crystal, with 4 atomic layers. The lowest 2 are held at the bulk's places. Here its cell has 64 Mo, 8 O, Hf, 12 C and 16 H in all, on 1.12 nm², which makes 0.89 of the added species per nm². The pattern of O is borrowed from W(110).", "definition": "A binding energy is the energy that takes one electron out of that atom's core shell, with the other electrons relaxed and the nuclei held, as in the main line of an X-ray photoelectron spectrum (XPS). It counts from the Fermi level. For a shift from a gas, the clean face's work function is added. A shift is this line less the other, so that a positive one is a higher binding energy. Its initial-state part is the change in the depth of the shell's Kohn–Sham level without a hole, and its final-state part is the rest, which is negative where the hole is better screened. Satellites, multiplets and vibrations are left out.", "method": "Plane-wave PAW DFT in VASP 6.6.1, in r²SCAN, RPBE and PBEsol, all on that one structure, with a cutoff of 450 eV, real-space projectors, Gaussian smearing of 0.15 eV, a Γ-centred 3×3 mesh, and the Coulomb kernel cut off across the vacuum. The PAW files are Mo_sv, O, Hf_sv_GW, C and H. Each energy is the difference of two self-consistent total energies, with and without the hole (ΔSCF). The hole is spherical and has no spin, and the rest of the core is frozen. The runs have no spin. The electron goes to the Fermi level. Our own classical correction, for a charge and its mirror image with the calculated dipole, takes out the repulsion of the hole's periodic images. Charges are Bader's, from critic2, and count the hole's own. They're only a rough guide to a shift, since a hole makes its atom's basin swell, and the border between two atoms of one element moves easily. So a species' gain of Bader electrons overstates what the hole draws from the slab, most of all where its atom is bonded to the surface. A bond here is a distance within about 0.4 Å of the sum of two covalent radii.", "scale": "The calculation gives only differences, so each functional is made to match one measured line of each element, which no shift depends on: Hf 4f7/2 at 14.2 eV from the Fermi level in hafnium (as given by the X-Ray Data Booklet); C 1s at 290.84 eV in CH4 gas (as given by Wang and Chong, 2025); Mo 3d5/2 at 227.9 eV from the Fermi level in molybdenum (as given by the X-Ray Data Booklet); O 1s at 539.9 eV in H2O gas (as given by Ozaki et al., 2016).", "known_errors": "Our lab check was on faces of metals, clean and with atoms or small molecules. r²SCAN missed 19 measured shifts of the substrate's own top atoms by 0.07 eV on average, or 20% of their mean size (RPBE by 0.06 eV and PBEsol by 0.06 eV), and by 0.1 at most, and had the right sign in 15 of the 15 of 0.2 eV or more. It missed 34 binding energies by 0.20 eV on average, or 0.05% (RPBE by 0.26 eV and PBEsol by 0.27 eV), and by 0.7 at most. In a change of those from one species or surface to another it missed by 0.29 eV, or 23% of the changes' mean size. That met our own marks. It had no case like this one, with such a species on this sort of substrate, so these values' errors may be larger. A transition metal's own line in a compound is less sure: r²SCAN missed 6 measured shifts of Ti, Cr, Fe and Co between gases by 0.45 eV on average, or 18% (HSE06 by 0.30 eV). The scale of Hf is set in a metallic crystal, and carries over to other materials less well. On such scales r²SCAN's binding energies of gases were off from measurements by -0.1 to +0.1 eV for Sn, -1.2 to -0.3 eV for Ti, -1.1 to -0.3 eV for Cr, +0.3 to +0.4 eV for Fe and +0.2 to +0.9 eV for Co (at most 0.3%), and no other element was tested. A distance between such a line and another element's has that error too, and shifts between like compounds should be surer. On the molecules by which we chose the PAW files, r²SCAN's shifts differed on average from those of all-electron PySCF, whose whole core relaxes, by 0.04 eV for Hf (2%; 3 molecules; 0.25 eV in the final-state part alone), 0.05 eV for C (1%; 10 molecules; 0.03 eV in the final-state part alone), 0.17 eV for Mo (3%; 4 molecules; 0.04 eV in the final-state part alone) and 0.03 eV for O (2%; 8 molecules; 0.05 eV in the final-state part alone). In tests on Al, Cu or Ru, a line moved by 0.02 eV on average and 0.07 at most with the holes twice as far apart, at the same coverage (6 holes, in PBEsol); by 0.01 eV on average and 0.02 at most with a finer k-mesh (6 holes, in PBEsol); by 0.04 eV on average and 0.14 at most with a cutoff of 600 eV and exact projectors (6 holes, in r²SCAN). At the top of a tall species the holes' distance moved one by 0.11 eV. No thicker slab of a metal was tested. No shift of a surface species from a free molecule was checked against measurements, and such a one also has the error of the face's vacuum level. The lines are for this coverage, and include the field of the species in the other cells. In three PBEsol tests outside metals, a quarter of the coverage moved a line by 0.14 to 0.37 eV, or 14 to 27% of the species' change to the vacuum level. A line also depends on its structure: bonds 0.02 Å shorter moved one molecule's Hf 4f by 0.22 eV.", "substrate": {"about": "Its own lines are of a hole in a supercell of 64 atoms of the bulk crystal, at the slab's calculated lattice. The scales' crystals have lattices of their own, so even a pure metal's line can differ a little from the one that sets its scale.", "binding_energy_eV": {"Mo 3d5/2": {"r²SCAN": 227.9, "RPBE": 227.9, "PBEsol": 227.9}}, "clean_face's_work_function_eV": {"r²SCAN": 5.09, "RPBE": 4.9, "PBEsol": 5.16}, "work_function_with_the_species_in_r²SCAN_eV": 3.84}, "lines": [{"line": "Hf 4f7/2", "atom": "Hf1", "which_is": "Hf in C11H13Hf, bonded to 11 C, and to 2 O of the surface", "atoms_like_it_with_itself": 1, "bond_lengths_ang": {"C": "2.29 to 2.60", "surface O": [2.24, 2.35]}, "height_over_the_clean_face's_outermost_heavy_atom_ang": 2.0, "binding_energy_eV": {"r²SCAN": 16.13, "RPBE": 15.97, "PBEsol": 15.84}, "shifts": [{"from": "free HfCp2Me2's Hf bonded to 12 C", "eV": {"r²SCAN": 0.26, "RPBE": 0.09, "PBEsol": 0.2}, "initial-state_part_in_r²SCAN_eV": 2.08, "final-state_part_in_r²SCAN_eV": -1.82}], "in_r²SCAN": {"bader_charge_without_and_with_the_hole_e": [2.21, 2.06], "species'_gain_of_bader_electrons_with_the_hole": 0.67, "correction_for_the_hole's_images_already_included_eV": -0.05}}, {"line": "C 1s", "atom": "C2", "which_is": "C in CH3, bonded to 3 H, and to 3 Mo of the surface", "atoms_like_it_with_itself": 1, "bond_lengths_ang": {"H": [1.1, 1.1, 1.11], "surface Mo": [2.3, 2.45, 2.62]}, "height_over_the_clean_face's_outermost_heavy_atom_ang": 0.7, "binding_energy_eV": {"r²SCAN": 283.88, "RPBE": 283.96, "PBEsol": 284.02}, "shifts": [{"from": "free HfCp2Me2's C bonded to 3 H and Hf", "eV": {"r²SCAN": 0.55, "RPBE": 0.45, "PBEsol": 0.61}, "initial-state_part_in_r²SCAN_eV": 3.04, "final-state_part_in_r²SCAN_eV": -2.49}], "in_r²SCAN": {"bader_charge_without_and_with_the_hole_e": [-0.51, -1.25], "species'_gain_of_bader_electrons_with_the_hole": 0.58, "correction_for_the_hole's_images_already_included_eV": -0.01}}, {"line": "C 1s", "atom": "C3", "which_is": "C in C11H13Hf, bonded to H, 2 C and Hf", "atoms_like_it_with_itself": 10, "bond_lengths_ang": {"H": [1.08], "C": [1.4, 1.42], "Hf": [2.56]}, "height_over_the_clean_face's_outermost_heavy_atom_ang": 2.6, "binding_energy_eV": {"r²SCAN": 284.6, "RPBE": 284.59, "PBEsol": 284.62}, "shifts": [{"from": "free HfCp2Me2's C bonded to H, 2 C and Hf", "eV": {"r²SCAN": -0.45, "RPBE": -0.56, "PBEsol": -0.46}, "initial-state_part_in_r²SCAN_eV": 1.22, "final-state_part_in_r²SCAN_eV": -1.67}], "in_r²SCAN": {"bader_charge_without_and_with_the_hole_e": [-0.14, -1.27], "species'_gain_of_bader_electrons_with_the_hole": 0.5, "range_of_the_like_atoms'_initial-state_shifts_from_this_one_eV": [-0.09, 0.08], "correction_for_the_hole's_images_already_included_eV": -0.08}}, {"line": "C 1s", "atom": "C4", "which_is": "C in C11H13Hf, bonded to 3 H and Hf", "atoms_like_it_with_itself": 1, "bond_lengths_ang": {"H": [1.09, 1.1, 1.11], "Hf": [2.29]}, "height_over_the_clean_face's_outermost_heavy_atom_ang": 2.0, "binding_energy_eV": {"r²SCAN": 282.72, "RPBE": 282.78, "PBEsol": 282.79}, "shifts": [{"from": "free HfCp2Me2's C bonded to 3 H and Hf", "eV": {"r²SCAN": -0.61, "RPBE": -0.72, "PBEsol": -0.62}, "initial-state_part_in_r²SCAN_eV": 1.42, "final-state_part_in_r²SCAN_eV": -2.03}], "in_r²SCAN": {"bader_charge_without_and_with_the_hole_e": [-0.38, -1.22], "species'_gain_of_bader_electrons_with_the_hole": 0.41, "correction_for_the_hole's_images_already_included_eV": -0.06}}, {"line": "Mo 3d5/2", "atom": "Mo5", "which_is": "surface Mo bonded to 2 O and 10 Mo, and to C of the species", "atoms_like_it_with_itself": 1, "bond_lengths_ang": {"O": [2.05, 2.2], "Mo": "2.63 to 3.20", "species C": [2.45]}, "height_over_the_clean_face's_outermost_heavy_atom_ang": -1.0, "binding_energy_eV": {"r²SCAN": 228.36, "RPBE": 228.31, "PBEsol": 228.31}, "shifts": [{"from": "the substrate's own line", "eV": {"r²SCAN": 0.46, "RPBE": 0.41, "PBEsol": 0.42}, "initial-state_part_in_r²SCAN_eV": 0.59, "final-state_part_in_r²SCAN_eV": -0.13}], "in_r²SCAN": {"bader_charge_without_and_with_the_hole_e": [0.68, 0.23], "correction_for_the_hole's_images_already_included_eV": 0.0}}, {"line": "O 1s", "atom": "O6", "which_is": "surface O bonded to 3 Mo, and to Hf of the species", "atoms_like_it_with_itself": 2, "bond_lengths_ang": {"Mo": [2.05, 2.18, 2.2], "species Hf": [2.24]}, "height_over_the_clean_face's_outermost_heavy_atom_ang": 0.2, "binding_energy_eV": {"r²SCAN": 530.52, "RPBE": 530.56, "PBEsol": 530.8}, "in_r²SCAN": {"bader_charge_without_and_with_the_hole_e": [-1.21, -0.81], "range_of_the_like_atoms'_initial-state_shifts_from_this_one_eV": [0.0, 0.07], "correction_for_the_hole's_images_already_included_eV": -0.01}}, {"line": "Mo 3d5/2", "atom": "Mo7", "which_is": "surface Mo bonded to O and 10 Mo, and to C of the species", "atoms_like_it_with_itself": 2, "bond_lengths_ang": {"O": [2.08], "Mo": "2.63 to 3.21", "species C": [2.3]}, "height_over_the_clean_face's_outermost_heavy_atom_ang": -1.1, "binding_energy_eV": {"r²SCAN": 228.14, "RPBE": 228.09, "PBEsol": 228.09}, "shifts": [{"from": "the substrate's own line", "eV": {"r²SCAN": 0.24, "RPBE": 0.2, "PBEsol": 0.19}, "initial-state_part_in_r²SCAN_eV": 0.33, "final-state_part_in_r²SCAN_eV": -0.09}], "in_r²SCAN": {"bader_charge_without_and_with_the_hole_e": [0.56, 0.1], "correction_for_the_hole's_images_already_included_eV": 0.0}}], "agreement_of_the_functionals": {"shifts_whose_sign_they_agree_on": 5, "shifts_whose_sign_they_disagree_on": 0, "other_shifts_within_0.1_eV_of_zero_in_one_or_more": 1, "their_mean_span": "0.11 eV, or 25% of the shifts' mean size"}, "clean_face's_top_atoms'_binding_energies_in_r²SCAN_eV": ["O bonded to 3 Mo, 0.0 Å deep: 530.12", "Mo bonded to 2 O and 10 Mo, 1.1 Å deep: 228.29", "Mo bonded to O and 10 Mo, 1.2 Å deep: 228.05", "Mo bonded to 14 Mo, 3.4 Å deep: 228.01"], "structure": {"about": "In Å, with z along the outward normal. The atoms with lines are numbered, and the rest of the species and the slab's nearest atoms follow.", "cell_ang": [[10.891, 0.0, 0.0], [-3.63, 10.268, 0.0], [0.0, 0.0, 23.0]], "atoms": ["Hf1 0.00 0.00 0.00", "C2 1.88 3.91 -1.29", "C3 -2.49 -0.12 0.60", "C4 -0.61 -2.21 0.02", "Mo5 0.41 3.09 -3.06", "O6 0.01 1.32 -1.81", "Mo7 3.03 3.16 -3.13", "C -1.78 0.06 1.81", "C -1.24 1.37 1.81", "C -1.53 1.97 0.57", "C -2.33 1.05 -0.16", "H -3.05 -1.00 0.31", "H -1.69 -0.66 2.61", "H -0.66 1.82 2.60", "H -1.25 2.95 0.24", "H -2.81 1.27 -1.11", "C 1.78 1.11 1.32", "C 1.33 0.03 2.13", "C 1.71 -1.17 1.52", "C 2.43 -0.86 0.35", "C 2.48 0.54 0.23", "H 1.67 2.16 1.53", "H 0.79 0.12 3.06", "H 1.48 -2.17 1.87", "H 2.85 -1.57 -0.35", "H 2.99 1.10 -0.55", "H 0.93 3.57 -0.87", "H 2.67 3.39 -0.72", "H 1.96 4.97 -0.99", "H -1.08 -2.58 0.93", "H 0.24 -2.85 -0.22", "H -1.37 -2.36 -0.77", "Mo 1.34 0.55 -3.16", "O -1.05 4.05 -1.99", "O 4.55 4.03 -2.01", "Mo -1.52 0.68 -3.22", "Mo 2.07 5.74 -3.15", "O 0.80 -1.04 -1.96", "O -1.92 6.62 -2.01", "O -3.69 -3.66 -2.00", "Mo -0.64 -1.94 -3.16", "Mo -4.12 0.51 -3.18", "Mo 3.92 0.66 -3.21", "Mo 4.03 4.42 -5.33", "Mo 2.20 1.87 -5.39", "Mo -0.53 5.67 -3.14", "Mo -0.51 1.84 -5.36", "Mo 1.30 4.42 -5.37", "Mo -2.40 3.21 -3.23", "O 5.38 1.45 -2.03", "O -4.65 -1.12 -2.03", "Mo 5.88 3.09 -3.16", "Mo -1.40 8.24 -3.13", "Mo -3.22 -2.07 -3.15", "Mo 4.96 5.65 -3.15", "Mo -1.41 4.41 -5.35"]}, "run_times": ["the ground state of a slab in VASP, in PBEsol and then RPBE and then r²SCAN (101 atoms): 2,370 s on 16 vCPUs (AMD EPYC).", "a core hole of a slab in VASP, in PBEsol and then RPBE and then r²SCAN, 7 runs (101 atoms): 2,447 to 4,420 s each on 16 vCPUs (AMD EPYC, Intel Xeon)."]}